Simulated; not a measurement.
{"material": "A free film of monoclinic (P2₁/c) HfO2 with (011) faces, 8 layers of cations thick, at its crystal's own lattice, bare", "series": ["A free film of HfO2, about 1.5 nm thick, at its crystal's own lattice, bare. What changes is the phase and its face.", "A free film of a compound in the phase monoclinic (P2₁/c) with (011) faces, 8 layers of cations thick, at its crystal's own lattice, bare. What changes is the compound.", "A free film of monoclinic (P2₁/c) HfO2 with (011) faces, at its crystal's own lattice, bare. What changes is the thickness.", "A free film of monoclinic (P2₁/c) HfO2 with (011) faces, 8 layers of cations thick, bare. What changes is the strain.", "A free film of monoclinic (P2₁/c) HfO2 with (011) faces, 8 layers of cations thick, at its crystal's own lattice, with both faces ended alike. What changes is the ending.", "A free film of monoclinic (P2₁/c) HfO2 with (011) faces, 8 layers of cations thick, at its crystal's own lattice, bare. What changes is the cell, in which a larger one allows more reconstructions.", "A free film of HfO2 with faces that come from the fluorite cube's {110}, 8 layers of cations thick, at its crystal's own lattice, bare. What changes is the phase and its face."], "method": "Plane-wave PAW DFT in VASP 6.6.1, with static nuclei and a 600 eV cutoff, on a neutral periodic film of Hf16O32 with 14 Å of vacuum and a dipole correction. It was cut from the crystal's r²SCAN+rVV10 structure (indexed on a cell of 5.087, 5.183 and 5.249 Å at 90.0°, 99.3° and 90.0°), with a face of 5.087 × 7.377 Å at 83.4°. Energies are on a 3×1 k-mesh that is shifted off Γ. Levels are on a 2×2 one with Γ, which can miss a band's edge, and so are HSE06's energies, as differences from r²SCAN+rVV10's. One-shot HSE06 is HSE06's energy and levels on r²SCAN+rVV10's orbitals, without self-consistency. There is no vibrational energy, substrate or electrode. The learned potential PET-MAD, with an electrostatic term of ours, relaxed 408 arrangements of a face on 2 cuts of the crystal, with the inside held, and then 20 whole films. It also relaxed 7 starts made from the forms that like films take at another thickness or strain, in a smaller cell or in a like compound. With steps from PET-MAD, r²SCAN+rVV10 relaxed 1 structure. No larger cell was searched, and no other phase unless this film or a like one fell into it. Every atom was free, with no symmetry. The other functionals' values are single points on that structure and on its crystal's. By our own marks, a film keeps its phase if at most a twentieth of its middle layers' bonds break, as few are new, and as vectors they lie within 0.42 Å of the crystal's on average. A bond that moves by over 1.2 Å counts as broken.", "known_errors": ["r²SCAN+rVV10's bare surface energies, as means over Wulff shapes, against 17 measured on oxides, nearly all by calorimetry on powders: 28% off on average (our mark is 25%), and 7 are too large in size; the changes between them are 79% off (mark 50%), and 37 of 49 go the right way. This missed our marks. The measurements disagree too: monoclinic ZrO2 has 3.45 J/m² by its heat of solution (Radha et al., 2009), and 1.93 by that of adsorbing water (Drazin and Castro, 2015).", "r²SCAN+rVV10's shifts of the outer atoms, against 18 from diffraction on TiO2, Al2O3, MgO and ZnO: 64% off on average (our mark is 40%), and 12 are too large in size; 16 of 18 have the right sign. This missed our marks.", "The crystals' ionisation energies in HSE06, one-shot or self-consistent, against 9 from photoemission on oxides and GaN: 7% off on average (our mark is 10%), and 3 are too large in size; the changes between them are 71% off (mark 50%), and 24 of 27 go the right way. This missed our marks.", "A search with twice the effort, from another seed, found a lower form, by over 0.02 J/m², in 0 of 40 bare films that keep their phase. The largest gain was 0.00 J/m², or 0% of their mean surface energy.", "The records give the forms so found, but a film with no such start may have missed as much.", "In PBEsol, Quantum ESPRESSO's energies for each area differ from VASP's by 1.1% on average, in 82 of our bare films.", "On average over the 348 of our bare HfO2 films that had both, one-shot HSE06 differs from self-consistent HSE06 by 0.3% in the energy for each area, +0.05 eV (+0.6%) in the ionisation energy and +0.13 eV (+2.5%) in the gap.", "Another code, our DFT code, with its own PAW files, puts the polar, antipolar and tetragonal crystals' r²SCAN+rVV10 energies over the monoclinic's within 2.1 meV per cation of VASP's, and within 3.5%."], "thickness_at_the_crystal's_density_nm": 1.47, "r²SCAN+rVV10_phase": "Of the 78 bonds that its middle has as cut, it has broken 0, and it has made 0 new. As vectors they lie 0.06 Å from the crystal's. The coordination there is 6.8. So it keeps its phase.", "energies": {"about": "The film's energy over that of its crystal, for the area of its two faces, so it's their mean.", "surface_energy_J_per_m2": {"r²SCAN+rVV10": 1.984, "r²SCAN": 1.752, "PBEsol": 1.634, "LDA": 1.832, "one-shot HSE06": 1.614, "HSE06": 1.61, "spread_as_percent_of_the_main_value": 19}, "the_compound's_usual_phase": "monoclinic (P2₁/c)", "the_film's_energy_over_that_phase's_crystal_meV_per_cation": {"r²SCAN+rVV10": 576.9, "r²SCAN": 509.5, "PBEsol": 475.2, "LDA": 532.8, "one-shot HSE06": 469.5, "HSE06": 468.1}}, "r²SCAN+rVV10_stress": {"about": "The film's stress beyond its crystal's, as the mean of its two faces. It's positive where a face would shrink, and x is along the cell's first axis.", "surface_stress_N_per_m": {"xx": -1.69, "yy": 2.08, "xy": 0.31}}, "levels_eV": {"the_top's_vacuum_over_the_bottom's": {"r²SCAN+rVV10": 0.0, "r²SCAN": 0.0, "PBEsol": 0.0, "LDA": 0.0, "HSE06": 0.0}, "about_the_edges": "Against the vacuum beside each face. The film's own edges are its last filled and first empty levels, wherever in the film they lie. The crystal's edges are those of the bulk, placed by the mean potential at the middle layers' cations, so they leave out surface states and confinement.", "the_film's_own_edges": {"r²SCAN+rVV10": {"top": {"ionisation_energy": 6.35, "electron_affinity": 1.85}, "bottom": {"ionisation_energy": 6.35, "electron_affinity": 1.85}, "gap": 4.5}, "one-shot HSE06": {"top": {"ionisation_energy": 7.1, "electron_affinity": 1.6}, "bottom": {"ionisation_energy": 7.11, "electron_affinity": 1.61}, "gap": 5.5}, "HSE06": {"top": {"ionisation_energy": 7.03, "electron_affinity": 1.66}, "bottom": {"ionisation_energy": 7.03, "electron_affinity": 1.66}, "gap": 5.37}}, "the_crystal's_edges": {"r²SCAN+rVV10": {"top": {"ionisation_energy": 6.36, "electron_affinity": 1.81}, "bottom": {"ionisation_energy": 6.36, "electron_affinity": 1.81}, "gap": 4.56}, "one-shot HSE06": {"top": {"ionisation_energy": 7.1, "electron_affinity": 1.34}, "bottom": {"ionisation_energy": 7.1, "electron_affinity": 1.35}, "gap": 5.75}, "HSE06": {"top": {"ionisation_energy": 7.02, "electron_affinity": 1.37}, "bottom": {"ionisation_energy": 7.02, "electron_affinity": 1.37}, "gap": 5.65}}}, "r²SCAN+rVV10_structure": {"about": "Coordinations are Hoppe's effective ones, with their weighted bond lengths. An anion's charge is Bader's, with its hydrogens'. A face's anions are those down to 1.2 Å under its outer layer of cations.", "space_group_within_0.05_A": "P-1", "its_cut_leaves_two_like_faces": true, "the_crystal": {"coordination": 6.8, "bond_A": 2.125, "bader_charge_e": 2.65, "anions": ["4 O on 3 cations at 2.08 Å, -1.30 e", "4 O on 4 cations at 2.19 Å, -1.35 e"]}, "layers_of_cations_from_the_top": {"coordination": [5.3, 6.4, 6.8, 6.8, 6.8, 6.8, 6.4, 5.3], "bond_A": [2.062, 2.12, 2.123, 2.127, 2.127, 2.123, 2.12, 2.062], "bader_charge_e": [2.58, 2.64, 2.65, 2.65, 2.65, 2.65, 2.64, 2.58]}, "spacings_between_them_A": [1.253, 2.273, 1.472, 2.177, 1.472, 2.273, 1.253], "their_changes_from_the_crystal's_percent": [-17.8, 6.2, -3.4, 1.7, -3.4, 6.2, -17.8], "each_face's_anions_and_any_foreign_ones_inside": {"top": ["1 O on 2 cations at 1.97 Å, -1.22 e", "4 O on 3 cations at 2.11 Å, -1.32 e"], "bottom": ["1 O on 2 cations at 1.97 Å, -1.22 e", "4 O on 3 cations at 2.11 Å, -1.32 e"]}, "cell_A": [[5.087, 0.0, 0.0], [0.849, 7.328, 0.0], [0.0, 0.0, 27.4]], "fractional_positions": {"O": "0.2498 0.4928 0.7437; 0.8261 0.1263 0.7383; 0.7426 0.6483 0.7328; 0.2375 0.8540 0.7064; 0.3971 0.1661 0.6973; 0.9100 0.3673 0.6676; 0.7978 0.8826 0.6620; 0.4362 0.5070 0.6570; 0.3112 0.9957 0.6104; 0.9463 0.6256 0.6043; 0.8404 0.1419 0.5991; 0.3410 0.3420 0.5681; 0.4925 0.6623 0.5649; 0.9897 0.8648 0.5341; 0.8857 0.3811 0.5297; 0.5171 0.0064 0.5236; 0.3980 0.4982 0.4763; 0.0293 0.1235 0.4703; 0.9254 0.6398 0.4659; 0.4224 0.8423 0.4351; 0.5741 0.1626 0.4318; 0.0747 0.3626 0.4009; 0.9688 0.8788 0.3957; 0.6040 0.5090 0.3896; 0.4789 0.9973 0.3430; 0.1172 0.6218 0.3380; 0.0052 0.1372 0.3324; 0.5178 0.3383 0.3028; 0.6777 0.6505 0.2935; 0.1725 0.8561 0.2671; 0.0889 0.3780 0.2617; 0.6654 0.0116 0.2563", "Hf": "0.6006 0.9195 0.7234; 0.5933 0.3862 0.7208; 0.0782 0.6187 0.6851; 0.0676 0.0929 0.6677; 0.6770 0.4216 0.5995; 0.6776 0.8768 0.5873; 0.1537 0.1271 0.5450; 0.1568 0.5855 0.5344; 0.7583 0.9190 0.4655; 0.7614 0.3776 0.4550; 0.2376 0.6278 0.4126; 0.2381 0.0830 0.4005; 0.8475 0.4115 0.3323; 0.8369 0.8857 0.3149; 0.3218 0.1182 0.2792; 0.3145 0.5849 0.2766"}}, "run_times": ["a crystal's r²SCAN+rVV10 relaxation in VASP, with steps from PET-MAD (12 atoms): 473 s on 16 vCPUs (AMD EPYC).", "a search of the faces with the learned potential PET-MAD, 3 runs (48 atoms): 98 to 178 s each on 16 vCPUs (AMD EPYC, Intel Xeon).", "a film's r²SCAN+rVV10 relaxation in VASP, with steps from PET-MAD (48 atoms): 456 s on 16 vCPUs (AMD EPYC).", "relaxations with the learned potential PET-MAD, 3 runs (48 atoms): 20 to 37 s each on 8 vCPUs (AMD EPYC).", "a film's single points in VASP, in r²SCAN+rVV10, r²SCAN, PBEsol and the LDA, with Bader's charges by critic2 (48 atoms): 907 s on 16 vCPUs (AMD EPYC).", "a film's one-shot HSE06 single point in VASP, after one in r²SCAN+rVV10 (48 atoms): 457 s on 16 vCPUs (Intel Xeon).", "a film's HSE06 single point in VASP, after one in r²SCAN+rVV10 (48 atoms): 3,229 s on 32 vCPUs (AMD EPYC).", "a crystal's single points in VASP, in r²SCAN+rVV10, r²SCAN, PBEsol and the LDA, with Bader's charges by critic2 (12 atoms): 224 s on 8 vCPUs (AMD EPYC).", "a crystal's one-shot HSE06 single point in VASP, after one in r²SCAN+rVV10, 2 runs (12 atoms): 135 to 172 s each on 8 vCPUs (AMD EPYC).", "a crystal's HSE06 single point in VASP, after one in r²SCAN+rVV10, 2 runs (12 atoms): 583 to 598 s each on 32 vCPUs (AMD EPYC).", "a crystal's single points in VASP, in r²SCAN+rVV10, r²SCAN, PBEsol and the LDA, with Bader's charges by critic2 (12 atoms): 176 s on 16 vCPUs (AMD EPYC)."]}